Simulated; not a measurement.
{"series": "Zn through openings in monolayer 1T-TiS₂", "what_changes": "the opening", "about": "These values are gathered from the members' own records, and the series may have further members that aren't given here. A pair of members is compared in the methods that have both. The methods disagree on it if two put it in opposite orders, each by more than any stated margin, and it's otherwise too close to tell if one is within that margin. Signs are counted likewise. A percentage is null where the mean size is within the margin. Agreement between methods doesn't show that they're right.", "quantities": [{"quantity": "the barrier for one neutral atom to pass through, from where it lands on the upper face (0 where it falls into the opening; a low one can hide a deep trap, as it leaves out the energy to get away), in eV", "methods_and_checks": ["Plane-wave PAW DFT in our DFT code, on a neutral, free-standing sheet. r²SCAN+rVV10 (in TaS₂ and NbS₂, rev-vdW-DF2) relaxed the minima and paths, which the learned potential PET-MAD-S 1.6 proposed, and the other functionals are single points at its structures. The barriers are unchecked, as we found no measured one for a metal's passage through a known opening. Against related measurements, mostly on supported sheets or bulk crystals, r²SCAN+rVV10 missed two of our marks. Taking a top under the free atom's energy plus 0.3 eV as passable, it gave 4 of 5 reported outcomes (3 of them inferred with DFT's help), but not the only one that was blocked, Au at bilayer silica. For K on graphene it gave a binding 46% (0.46 eV) stronger, and a height just over 7% lower, than those on graphite, against marks of 25% and 7%. It met our marks on 6 bond lengths in graphene's holes (1.2% off on average; 4 are EXAFS fits of N-doped carbon powders) and on adatoms' sites and magnetism (5 of 6 right, but not Co's site). The search can miss a lower path or minimum. A second one, with other random starts and twice the effort, moved 5 of 58 random cases' barriers by over 0.1 eV: one down by 0.4 eV (53%), and four up by 8 to 14%. Another learned potential led DFT to a barrier over 0.1 eV lower in 2 of 27 (by 4 to 5%), and to such a deeper minimum in 1 of 28 (by 7% of its binding). Cells about twice as large moved 10 barriers by 0.05 eV on average (1.5% of their mean, but 45% of the smallest), and their binding energies by up to 7%, though the cases that depend most on the k-mesh weren't among them. In 4 cases VASP, on the same structures, differed by up to 0.02 eV in the barrier (at most 8%) and up to 0.13 eV in the binding energy (29% of that one)."], "members": [{"member": "no defect", "r²SCAN+rVV10": 2.27, "HSE06+rVV10": 2.09, "rev-vdW-DF2": 2.13, "RPBE": 2.12}, {"member": "one S vacancy in the upper face", "note": "In r²SCAN+rVV10 the cell's moment is 2 μB at the upper landing and 4 at the top, so the barrier assumes that the spin changes freely on the way.", "r²SCAN+rVV10": 1.54, "HSE06+rVV10": 1.62, "rev-vdW-DF2": 1.84, "RPBE": 1.94}, {"member": "two S vacancies, one in each face and as close as they can be", "r²SCAN+rVV10": 0.95, "HSE06+rVV10": 0.99, "rev-vdW-DF2": 0.81, "RPBE": 1.02}], "agreement": {"margin": 0.1, "all methods": {"on_each_member's_sign": {"agree": 3, "disagree": 0}, "on_each_pair's_order": {"agree": 3, "disagree": 0}}, "HSE06+rVV10 against r²SCAN+rVV10": {"on_each_member's_sign": {"agree": 3, "disagree": 0}, "on_each_pair's_order": {"agree": 3, "disagree": 0}, "mean_difference": -0.02, "mean_absolute_difference_as_percent_of_the_mean_size": 6.3, "mean_absolute_difference_in_changes_between_members_as_percent_of_their_mean_size": 19.7}, "rev-vdW-DF2 against r²SCAN+rVV10": {"on_each_member's_sign": {"agree": 3, "disagree": 0}, "on_each_pair's_order": {"agree": 3, "disagree": 0}, "mean_difference": 0.00667, "mean_absolute_difference_as_percent_of_the_mean_size": 12.2, "mean_absolute_difference_in_changes_between_members_as_percent_of_their_mean_size": 33.3}, "RPBE against r²SCAN+rVV10": {"on_each_member's_sign": {"agree": 3, "disagree": 0}, "on_each_pair's_order": {"agree": 3, "disagree": 0}, "mean_difference": 0.107, "mean_absolute_difference_as_percent_of_the_mean_size": 13.0, "mean_absolute_difference_in_changes_between_members_as_percent_of_their_mean_size": 41.7}}}, {"quantity": "the atom's binding energy in the deepest minimum that was found at the opening with the sheet's atoms in their places, from the free atom (positive where it binds), in eV", "methods_and_checks": ["Plane-wave PAW DFT in our DFT code, on a neutral, free-standing sheet. r²SCAN+rVV10 (in TaS₂ and NbS₂, rev-vdW-DF2) relaxed the minima and paths, which the learned potential PET-MAD-S 1.6 proposed, and the other functionals are single points at its structures. The barriers are unchecked, as we found no measured one for a metal's passage through a known opening. Against related measurements, mostly on supported sheets or bulk crystals, r²SCAN+rVV10 missed two of our marks. Taking a top under the free atom's energy plus 0.3 eV as passable, it gave 4 of 5 reported outcomes (3 of them inferred with DFT's help), but not the only one that was blocked, Au at bilayer silica. For K on graphene it gave a binding 46% (0.46 eV) stronger, and a height just over 7% lower, than those on graphite, against marks of 25% and 7%. It met our marks on 6 bond lengths in graphene's holes (1.2% off on average; 4 are EXAFS fits of N-doped carbon powders) and on adatoms' sites and magnetism (5 of 6 right, but not Co's site). The search can miss a lower path or minimum. A second one, with other random starts and twice the effort, moved 5 of 58 random cases' barriers by over 0.1 eV: one down by 0.4 eV (53%), and four up by 8 to 14%. Another learned potential led DFT to a barrier over 0.1 eV lower in 2 of 27 (by 4 to 5%), and to such a deeper minimum in 1 of 28 (by 7% of its binding). Cells about twice as large moved 10 barriers by 0.05 eV on average (1.5% of their mean, but 45% of the smallest), and their binding energies by up to 7%, though the cases that depend most on the k-mesh weren't among them. In 4 cases VASP, on the same structures, differed by up to 0.02 eV in the barrier (at most 8%) and up to 0.13 eV in the binding energy (29% of that one)."], "members": [{"member": "no defect", "r²SCAN+rVV10": 1.14, "HSE06+rVV10": 0.7, "rev-vdW-DF2": 0.63, "RPBE": 0.24}, {"member": "one S vacancy in the upper face", "r²SCAN+rVV10": 1.11, "HSE06+rVV10": 1.07, "rev-vdW-DF2": 0.91, "RPBE": 0.37}, {"member": "two S vacancies, one in each face and as close as they can be", "r²SCAN+rVV10": 1.14, "HSE06+rVV10": 1.03, "rev-vdW-DF2": 0.74, "RPBE": 0.24}], "agreement": {"margin": 0.1, "all methods": {"on_each_member's_sign": {"agree": 3, "disagree": 0}, "on_each_pair's_order": {"agree": 0, "disagree": 0, "too_close_to_tell": 3}}, "HSE06+rVV10 against r²SCAN+rVV10": {"on_each_member's_sign": {"agree": 3, "disagree": 0}, "on_each_pair's_order": {"agree": 0, "disagree": 0, "too_close_to_tell": 3}, "mean_difference": -0.197, "mean_absolute_difference_as_percent_of_the_mean_size": 17.4, "mean_absolute_difference_in_changes_between_members_as_percent_of_their_mean_size": null}, "rev-vdW-DF2 against r²SCAN+rVV10": {"on_each_member's_sign": {"agree": 3, "disagree": 0}, "on_each_pair's_order": {"agree": 0, "disagree": 0, "too_close_to_tell": 3}, "mean_difference": -0.37, "mean_absolute_difference_as_percent_of_the_mean_size": 32.7, "mean_absolute_difference_in_changes_between_members_as_percent_of_their_mean_size": null}, "RPBE against r²SCAN+rVV10": {"on_each_member's_sign": {"agree": 3, "disagree": 0}, "on_each_pair's_order": {"agree": 0, "disagree": 0, "too_close_to_tell": 3}, "mean_difference": -0.847, "mean_absolute_difference_as_percent_of_the_mean_size": 74.9, "mean_absolute_difference_in_changes_between_members_as_percent_of_their_mean_size": null}}}]}